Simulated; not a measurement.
{"formula": "InHfF6", "space_group": "Fm-3m", "property": "magnetic ground state among collinear orders", "method": {"name": "r²SCAN", "program": "dft", "known_error": "On insulators without a U in our tests, it told rightly whether a magnet has a net moment or is an antiferromagnet in 124 of 135, missed measured ordered moments by 0.4 μB on average, and gave an order to 9 of 22 that really have none. Its competing phases and elements may have used any of our builds. Put on one zero, their energies agreed within 0.13 meV per atom in nine of ten, but about one magnetic run in fifty ended in another state."}, "notes": ["The moments are spins alone, and a site's is that within a sphere whose radius is about 0.4 of its atom's shortest bond.", "The values with spin–orbit coupling rest on a further run, with no atom moved and the spins started along c. All the others leave it out."], "caution": "Some of these results are doubtful; see the notes after them.", "structure": {"cell": {"a": 8.618}, "sites": [["In", "4a", 0, 0, 0], ["Hf", "4b", 0.5, 0.5, 0.5], ["F", "24e", 0.2675, 0, 0]], "relaxed_in": "r²SCAN", "starting_structure": "a calculated one from the Alexandria database"}, "values": {"magnetic_order": "antiferromagnetic", "kind_of_order_is_decided_in_this_method": true, "net_moment_μB_per_formula_unit": 0.0, "site_moments_μB": {"In": [0.24, -0.24], "F": [0.04, -0.04]}, "with_spin_orbit": {"sizes_of_spin_moments_μB": {"In": 0.24}}, "without_it_on_the_same_k_points": {"sizes_of_spin_moments_μB": {"In": 0.24}}, "list_of_orders": [{"order": "the ground state's order (spins opposed in half of the In–In pairs at 6.09 Å)", "energy_meV_per_magnetic_atom": -23}, {"order": "spins opposed in 2/3 of the In–In pairs at 6.09 Å", "energy_meV_per_magnetic_atom": -0.1}, {"order": "parallel spins", "energy_meV_per_magnetic_atom": 0}, {"order": "no moments", "energy_meV_per_magnetic_atom": 114}]}, "ground_state": {"method": "r²SCAN", "program": "dft", "energy_above_hull_meV_per_atom": 166}, "notes_on_the_results": {"notes": ["By their coarse meshes of k-points, the list's energies can be several meV off.", "Spins are opposed in half of the In–In pairs at 6.09 Å and in all at 8.62 Å. The spins form alternating (111) layers, 5.0 Å apart. With its spins parallel, the net moment is 1.00 μB per formula unit, which counts the spin outside the spheres too.", "This is the lowest state found from four collinear starts. The list's distances and energies, per In, are from rougher runs with fewer k-points, on the structure relaxed from parallel spins. With the full k-points, and relaxed only where that promised a gain, this state lies 23 meV per In below parallel spins. Relaxing this order promised next to no gain, so its structure is the one to which the parallel start relaxed. In the list, the states at 0 and +114 are metals.", "Where a spin is spread over several atoms, as here, the gap in r²SCAN was typically about half of HSE06's in our tests."]}}